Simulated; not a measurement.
{"formula": "KCoF3", "space_group": "Pm-3m", "property": "the optical frequencies, with the atoms that move in each", "method": {"name": "lattice dynamics at Γ, starting from the crystal as relaxed in HSE06", "program": "our DFT code", "run_in": "HSE06", "as_run": ["Our DFT code calculated the vibrations at Γ by perturbation theory in HSE06, for the relaxed crystal, in its magnetic order and averaged over that order's domains. The force constants come from a coarser k-mesh than usual, on which soft polar vibrations come out too soft."], "in_general": "The harmonic frequencies at the zone centre of the primitive cell are calculated in the ground state's own method and magnetic order, for a metal or an insulator. They leave out the longitudinal shift, anharmonicity and the rest of the zone, so they can't show that a crystal is stable. Against 15 or more crystals' measurements, r²SCAN's and HSE06's highest frequency was typically 2 or 3% off, more if soft. Our DFT code gives the force constants, or VASP the forces on displaced atoms, from which our own scripts take them. The scripts impose the crystal's symmetry and the acoustic sum rule, and find the modes."}, "notes": ["Our DFT code calculated the vibrations at Γ by perturbation theory in HSE06, for the relaxed crystal, in its magnetic order and averaged over that order's domains. The force constants come from a coarser k-mesh than usual, on which soft polar vibrations come out too soft."], "values": {"lowest_optical_vibration_at_Γ_in_cm⁻¹": 121, "highest_vibration_at_Γ_without_the_longitudinal_shift_in_cm⁻¹": 411}, "structure": {"cell": {"a": 4.085}, "sites": [["K", "1a", 0, 0, 0], ["Co", "1b", 0.5, 0.5, 0.5], ["F", "3c", 0, 0.5, 0.5]], "relaxed_in": "HSE06", "starting_structure": "a measured one from the Crystallography Open Database"}, "notes_on_the_results": {"notes": ["Optical vibrations at Γ in cm⁻¹, each with the element that has the largest share of its kinetic energy: 121 (×3, 74% K), 167 (×3, 100% F), 220 (×3, 61% F), 411 (×3, 87% F).", "Each element's frequency in cm⁻¹, if one of its atoms moved in every primitive cell, all in step, with the other atoms held, as a root mean square over sites and directions: K 105, Co 207 and F 262. The root mean square of all the frequencies at Γ, with the three acoustic ones as zero, is 228 cm⁻¹."]}, "run_times": {"this_calculation": ["Our DFT code, HSE06 DFPT Γ-point phonons with their ground state (10 atoms, 3×3×3 k-mesh, spin-polarised): 5.7 min on 16 vCPUs (AMD EPYC)."]}}